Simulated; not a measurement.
{"formula": "Nb5Ga3", "space_group": "I4/mcm", "property": "electric field gradients and quadrupole couplings", "method": {"name": "r²SCAN", "program": "dft", "known_error": "In our tests on 74 crystals, 83 quadrupole couplings of various elements lay typically 10% from the measured ones, and within 25% four times in five, though small ones can be far off."}, "notes": ["The gradients are for atoms at rest. Vzz is the tensor's principal value of largest size. A coupling is the size of eQVzz/h, for the isotope's tabulated quadrupole moment Q (Stone, IAEA, INDC(NDS)-0833, 2021). A site's number counts its element's sites in the structure's order."], "caution": "Some of these results are doubtful; see the notes after them.", "structure": {"cell": {"a": 10.318, "c": 5.053}, "sites": [["Nb", "4b", 0, 0.5, 0.25], ["Nb", "16k", 0.0759, 0.2207, 0], ["Ga", "4a", 0, 0, 0.25], ["Ga", "8h", 0.1652, 0.6652, 0]], "relaxed_in": "r²SCAN", "starting_structure": "a calculated one from the Materials Project"}, "values": {"sites": {"Nb1": {"Vzz_1e21_V_per_m2": 12.6, "asymmetry": 0.0, "isotope": "93Nb", "quadrupole_coupling_size_MHz": 97.4, "highest_NQR_line_MHz": 16.2}, "Nb2": {"Vzz_1e21_V_per_m2": -2.61, "asymmetry": 0.4, "isotope": "93Nb", "quadrupole_coupling_size_MHz": 20.2, "highest_NQR_line_MHz": 3.32}, "Ga1": {"Vzz_1e21_V_per_m2": 4.27, "asymmetry": 0.0, "Vzz_axis": "along c (towards a neighbouring Ga)", "isotope": "69Ga", "quadrupole_coupling_size_MHz": 17.7, "highest_NQR_line_MHz": 8.83}, "Ga2": {"Vzz_1e21_V_per_m2": 4.03, "asymmetry": 0.02, "Vzz_axis": "along c", "isotope": "69Ga", "quadrupole_coupling_size_MHz": 16.6, "highest_NQR_line_MHz": 8.32}}}, "ground_state": {"method": "r²SCAN", "program": "dft", "energy_above_hull_meV_per_atom": 10, "magnetic_order": "none"}, "notes_on_the_results": {"notes": ["By Löwdin's projections, Ga1's p orbital along the axis of Vzz holds 0.72 electrons, and the two across it 0.87 each on average; Ga2's p orbital along the axis of Vzz holds 0.81 electrons, and the two across it 0.85 each on average. These counts move charge from anions to cations, so they compare only between sites with like neighbours, and to about 0.03 electron. In our tests an imbalance of under 0.2 electron followed the gradient poorly.", "At Nb1 and Nb2, a coarser mesh of k-points may change the gradient by up to a quarter, or by 0.04 × 10²¹ V/m² where it is small."]}, "run_times": {"this_property": ["r²SCAN single point with electric field gradients (16 atoms, 1,029 k-points): 20 s on 16 vCPUs (AMD EPYC).", "r²SCAN single point with electric field gradients (16 atoms, 320 k-points): 57 s on 4 vCPUs (Intel Xeon).", "r²SCAN single point (16 atoms, 320 k-points): 39 s on 4 vCPUs (AMD EPYC).", "Together these used 12 vCPU-minutes."]}}